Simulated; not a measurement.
{"formula": "ZrSe3", "space_group": "P2_1/m", "property": "spin–orbit splittings at the band edges", "method": {"name": "r²SCAN with spin–orbit coupling", "program": "dft", "known_error": "In our tests on 11 semiconductors with no atom heavier than tellurium, r²SCAN's split-off energies were typically 5% under the measured ones (in Carrier and Wei, arXiv:cond-mat/0403409), while its gaps are usually too narrow, and its spin splittings have had only one test against measurement (Sakano et al., arXiv:1205.3005)."}, "notes": ["The bands, and so the gap, were made self-consistent with spin–orbit coupling, with no atom moved.", "The crystal has an inversion, which with time reversal keeps every level twofold, so no band's spins are split.", "Coordinates of k are in the reciprocal axes of the conventional cell."], "caution": "The crystal's structure or ground state is in some doubt; see the notes after the results.", "structure": {"cell": {"a": 5.438, "b": 3.762, "c": 9.494, "beta": 97.56}, "sites": [["Zr", "2e", 0.2144, 0.25, 0.3435], ["Se", "2e", 0.0445, 0.25, 0.8267], ["Se", "2e", 0.6141, 0.25, 0.8326], ["Se", "2e", 0.737, 0.25, 0.4456]], "relaxed_in": "r²SCAN+rVV10", "starting_structure": "a measured one from the Crystallography Open Database"}, "values": {"r²SCAN_gap_without_the_coupling_eV": 0.62, "r²SCAN_gap_with_the_coupling_eV": 0.56, "valence_top_at": "Γ", "conduction_bottom_at": "zone-boundary point k = (0.5, 0, 0)", "valence_spin_splitting_meV": 0, "valence_spin_splitting_coefficient_α_eV_Å": 0, "conduction_spin_splitting_meV": 0, "conduction_spin_splitting_coefficient_α_eV_Å": 0}, "measured": ["Measured: band gap 1.1 eV (single crystal, 295 K, optical absorption).", "Measured: optical gap 1.25 eV (ZrSe3 type)."], "ground_state": {"method": "r²SCAN+rVV10", "program": "dft", "energy_above_hull_meV_per_atom": 0, "magnetic_order": "none"}, "notes_on_the_results": {"notes": ["Without the coupling, neither edge is a threefold level that lies clear of the other bands, so no split-off energy is given.", "The remaining notes are on the crystal's structure and ground state.", "At its size, the gap in r²SCAN+rVV10 is typically 20 to 40% too narrow, by our tests, and can be under half the real one."]}, "run_times": {"this_property": ["r²SCAN single point, 2 runs (8 atoms): 4 s (48 k-points) and 11 s (210 k-points) on 4 vCPUs (AMD EPYC).", "r²SCAN single point with band energies (8 atoms, 120 k-points, bands at 191 k-points): 12 s on 16 vCPUs (Intel Xeon).", "r²SCAN single point with band energies, 3 runs (8 atoms, 120 k-points): from 8 s (bands at 11 k-points) to 12 s (bands at 19 k-points) on 4 vCPUs (AMD EPYC), summing to 30 s.", "r²SCAN+SOC single point with band energies (8 atoms, 80 k-points, with a search for the band edges): 1.9 min on 16 vCPUs (AMD EPYC).", "Together these used 37 vCPU-minutes."]}}